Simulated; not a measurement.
{"material": "amorphous Al₇₃Si₂₇ oxide", "family": "silicate glasses and oxynitrides", "design": {"base": "Al", "second": "Si", "second_percent": 27, "third": null, "third_percent": 0, "fourth": null, "fourth_percent": 0, "nitrogen": 0}, "nominal_atomic_percent": {"Al": 27.7, "O": 62.05, "Si": 10.25}, "method": "One cell of this glass, which learned potentials quenched from the melt and DFT then relaxed. One cell's values scatter about the glass's. Springs kept the hot anions from pairing. So fast a quench leaves more disorder than a real glass has, and the composition may really crystallise or unmix. VASP then calculated the cells in r²SCAN+rVV10 at one k-point, without spin. A cell counts as relaxed if no force is over 0.15 eV/Å. A learned potential proposes how the ions follow a strain or a field, and directions in which it slides are pinned. That can leave one cell's modulus a fifth too high. The moduli are Voigt's averages, an upper bound. Neighbours are counted within 1.32 times the cation's usual distance to its three nearest anions, and their means are over the cations. The mean bond length averages each kind of bond's median. The formation energy is from the elements' crystals and molecules, whose runs had their own cutoff and k-meshes, with no correction. The electrons' responses are plain r²SCAN's. The spectrum is of independent electrons on a finer mesh, with the empty bands raised by HSE06's shift. Tauc's line is fitted where α is 30,000 to 200,000 per cm, and no gap is given where it ends well below the cells' lowest transitions. The index is at 633 nm, from ε∞ in a finite field, with that spectrum's dispersion.", "check_against_measurements": {"summary": "Against measurements on dense films and bulk glasses of oxides and oxynitrides, this method's mean error, and its root-mean-square error in a change, were: density 1% low and 5% (45 cases); Young's modulus 18% low and 21% (29 cases); index 1% high and 3% (34 cases); dielectric constant κ 3% low and 37% (76 cases); Tauc gap 13% low and 23% (31 cases, and 1 with no value). Over amorphous materials of all sorts, they were 1% high and 2% for 50 bond lengths, and 1% high and 13% for 53 coordination numbers. No formation energy or thermal conductivity was compared.", "properties": {"density": {"bar": "met", "least_change_taken_as_resolved": "12%"}, "Young's modulus": {"bar": "missed, with an error in a change of 21% (23% among films), against a bar of 11% and 64% for predicting no change", "least_change_taken_as_resolved": "26%"}, "refractive index": {"bar": "missed, with an error in a change of 4.1% among films, against a bar of 3.5% and 19% for predicting no change", "least_change_taken_as_resolved": "7%"}, "dielectric constant κ": {"bar": "missed, with an error in a change of 37% (45% among films), against a bar of 15% and 90% for predicting no change", "least_change_taken_as_resolved": "57%"}, "Tauc gap": {"bar": "missed, with an error in a change of 23%, against a bar of 9% and 39% for predicting no change", "least_change_taken_as_resolved": "26%"}, "mean bond length": {"bar": "missed, with an error in a change of 2.7% among films, against a bar of 2% and 22% for predicting no change", "least_change_taken_as_resolved": "4%"}, "mean coordination number": {"bar": "missed, with an error in a change of 13% (15% among films), against a bar of 10% and 69% for predicting no change", "least_change_taken_as_resolved": "17%"}}}, "atoms_in_the_cell": {"Al": 28, "O": 64, "Si": 11}, "density_g_per_cm3": 2.885, "youngs_modulus_gpa": 134.579, "mean_coordination": 4.385, "mean_bond_length_angstrom": 1.757, "formation_energy_ev_per_atom": -3.108, "static_dielectric_constant": 6.875, "refractive_index": 1.617, "tauc_gap_ev": 6.052, "bulk_modulus_gpa": 92.742, "shear_modulus_gpa": 53.483, "electronic_dielectric_constant": 2.579, "hse06_gap_between_levels_at_gamma_ev": 5.58, "failures": [], "structure_from_the_learned_potential": {"cubic_cell_side_angstrom": 10.643, "positions_angstrom": {"Al": [[5.485, 3.42, 6.707], [8.172, 8.498, 0.472], [6.772, 5.598, 8.325], [7.683, 0.848, 0.071], [0.748, 5.409, 2.315], [8.875, 6.241, 6.224], [5.902, 8.761, 2.625], [9.554, 3.049, 0.993], [8.107, 8.363, 7.741], [3.492, 4.99, 7.726], [5.864, 7.937, 10.134], [4.716, 7.503, 4.575], [2.652, 8.083, 2.985], [2.701, 2.44, 5.903], [2.763, 3.03, 2.709], [4.04, 0.999, 9.314], [3.931, 10.085, 6.626], [10.391, 9.07, 6.299], [0.784, 7.235, 0.383], [7.968, 2.544, 8.669], [10.394, 2.475, 3.416], [1.484, 4.065, 10.118], [8.96, 0.042, 2.619], [4.121, 0.418, 4.006], [2.52, 7.239, 6.192], [6.904, 4.737, 0.114], [3.167, 5.126, 4.473], [6.601, 0.563, 7.465]], "O": [[7.773, 0.711, 6.04], [9.397, 2.49, 7.417], [4.275, 0.193, 0.22], [2.574, 9.902, 3.256], [5.205, 10.351, 2.713], [7.18, 5.217, 3.119], [9.023, 8.002, 5.982], [8.575, 2.329, 10.369], [6.022, 3.497, 5.037], [4.022, 1.678, 2.593], [4.203, 8.174, 9.842], [10.044, 4.984, 6.41], [0.017, 3.757, 2.277], [0.112, 0.09, 9.662], [7.813, 10.134, 3.797], [3.142, 0.728, 5.532], [1.41, 1.741, 3.225], [2.334, 1.433, 9.308], [3.245, 3.297, 4.45], [9.978, 8.235, 10.615], [7.391, 5.643, 5.607], [2.711, 5.405, 6.168], [2.775, 6.988, 4.368], [1.071, 2.853, 6.276], [1.485, 8.282, 9.696], [7.54, 0.68, 8.962], [0.798, 5.483, 0.418], [8.441, 4.599, 1.079], [6.61, 2.397, 7.496], [5.319, 5.08, 7.502], [6.315, 6.25, 9.928], [2.929, 6.871, 7.989], [2.832, 9.575, 7.975], [1.168, 8.233, 6.115], [4.034, 8.381, 5.965], [8.081, 6.6, 7.82], [5.424, 10.62, 5.242], [6.377, 8.643, 0.992], [9.284, 1.736, 2.228], [9.856, 8.91, 8.099], [0.468, 2.593, 0.024], [9.491, 2.339, 4.83], [3.772, 3.177, 7.091], [10.297, 0.147, 6.134], [5.339, 4.34, 0.764], [6.909, 9.335, 6.805], [4.79, 2.53, 9.69], [3.179, 4.605, 9.497], [8.495, 10.182, 0.975], [0.676, 4.171, 8.558], [1.433, 7.389, 1.965], [1.562, 0.349, 1.06], [8.206, 7.134, 1.556], [7.471, 4.204, 9.138], [4.392, 7.882, 2.805], [2.278, 4.829, 2.941], [4.887, 0.324, 7.883], [9.883, 5.959, 3.078], [7.42, 8.579, 9.426], [4.963, 5.737, 4.486], [6.307, 8.359, 4.358], [10.583, 10.163, 3.034], [6.427, 1.394, 1.142], [2.838, 3.339, 0.874]], "Si": [[8.487, 5.771, 2.318], [1.339, 0.172, 2.651], [6.444, 4.954, 4.542], [4.146, 3.696, 10.554], [0.048, 3.722, 7.154], [9.276, 1.372, 6.072], [4.993, 0.803, 1.498], [6.912, 9.83, 5.143], [0.031, 9.167, 9.442], [2.987, 8.249, 8.835], [1.17, 1.144, 10.338]]}}, "structure_relaxed_by_dft": {"cubic_cell_side_angstrom": 10.633, "positions_angstrom": {"Al": [[5.472, 3.408, 6.706], [8.168, 8.482, 0.466], [6.767, 5.591, 8.317], [7.694, 0.843, 0.073], [0.75, 5.41, 2.313], [8.856, 6.243, 6.217], [5.9, 8.757, 2.634], [9.552, 3.043, 0.991], [8.09, 8.362, 7.74], [3.482, 4.982, 7.72], [5.853, 7.927, 10.131], [4.704, 7.494, 4.568], [2.649, 8.078, 2.977], [2.693, 2.438, 5.892], [2.763, 3.034, 2.703], [4.053, 1.017, 9.311], [3.926, 10.08, 6.612], [10.365, 9.06, 6.271], [0.771, 7.232, 0.376], [7.958, 2.539, 8.669], [10.384, 2.475, 3.414], [1.489, 4.067, 10.116], [8.957, 0.028, 2.62], [4.123, 0.424, 4.004], [2.508, 7.228, 6.183], [6.897, 4.736, 0.124], [3.164, 5.122, 4.465], [6.593, 0.556, 7.462]], "O": [[7.766, 0.694, 6.031], [9.39, 2.485, 7.409], [4.287, 0.2, 0.221], [2.585, 9.897, 3.257], [5.212, 10.35, 2.717], [7.177, 5.222, 3.125], [8.986, 8.004, 5.958], [8.586, 2.319, 10.354], [6.006, 3.478, 5.033], [4.026, 1.688, 2.589], [4.197, 8.187, 9.823], [10.021, 4.983, 6.42], [0.015, 3.758, 2.278], [0.108, 0.099, 9.644], [7.805, 10.113, 3.789], [3.137, 0.734, 5.523], [1.408, 1.742, 3.22], [2.347, 1.427, 9.301], [3.242, 3.297, 4.444], [9.962, 8.231, 10.585], [7.373, 5.619, 5.622], [2.703, 5.396, 6.16], [2.773, 6.984, 4.361], [1.059, 2.848, 6.248], [1.481, 8.279, 9.676], [7.532, 0.676, 8.957], [0.793, 5.483, 0.416], [8.433, 4.57, 1.092], [6.608, 2.39, 7.484], [5.31, 5.068, 7.498], [6.297, 6.24, 9.918], [2.922, 6.863, 7.981], [2.808, 9.565, 7.94], [1.136, 8.193, 6.107], [4.025, 8.369, 5.962], [8.078, 6.599, 7.818], [5.412, 10.605, 5.247], [6.381, 8.614, 1.005], [9.295, 1.718, 2.221], [9.836, 8.915, 8.072], [0.476, 2.596, 0.028], [9.457, 2.347, 4.817], [3.759, 3.168, 7.09], [10.289, 0.15, 6.115], [5.333, 4.35, 0.796], [6.889, 9.328, 6.813], [4.8, 2.549, 9.687], [3.183, 4.614, 9.494], [8.496, 10.162, 0.974], [0.706, 4.154, 8.542], [1.428, 7.388, 1.957], [1.559, 0.339, 1.058], [8.224, 7.098, 1.518], [7.467, 4.2, 9.136], [4.388, 7.882, 2.802], [2.281, 4.832, 2.932], [4.877, 0.325, 7.879], [9.881, 5.958, 3.097], [7.408, 8.569, 9.421], [4.954, 5.728, 4.476], [6.297, 8.347, 4.364], [10.578, 10.135, 3.043], [6.445, 1.397, 1.147], [2.83, 3.344, 0.872]], "Si": [[8.491, 5.755, 2.32], [1.341, 0.169, 2.652], [6.432, 4.938, 4.54], [4.146, 3.712, 10.555], [0.049, 3.714, 7.148], [9.263, 1.375, 6.062], [5.006, 0.814, 1.503], [6.91, 9.815, 5.146], [0.028, 9.166, 9.416], [2.978, 8.25, 8.815], [1.171, 1.145, 10.325]]}}, "run_times": ["melt and quench on the learned potential PET-MAD-S 1.6 (with VASP's single points, to correct its pressure), 6 runs (100 to 103 atoms): 4,038 to 7,303 s each on 4 vCPUs (AMD EPYC, Intel Xeon).", "r²SCAN+rVV10 relaxation in VASP, 6 runs (100 to 103 atoms): 165 to 391 s each on 16 vCPUs (AMD EPYC, Intel Xeon).", "r²SCAN response to a field in VASP, 4 runs (100 to 103 atoms): 762 to 1,053 s each on 16 vCPUs (AMD EPYC).", "r²SCAN response to a field in VASP (again, by damped steps, as the Born charges had missed their sum rule) (100 atoms): 676 s on 16 vCPUs (Intel Xeon).", "r²SCAN+rVV10 force constants in VASP, 4 runs (100 to 103 atoms): 346 to 678 s each on 16 vCPUs (AMD EPYC, Intel Xeon).", "r²SCAN+rVV10 elastic constants in VASP, 6 runs (100 to 103 atoms): 517 to 899 s each on 16 vCPUs (AMD EPYC, Intel Xeon).", "HSE06 levels in VASP, 4 runs (100 to 103 atoms): 101 to 207 s each on 16 vCPUs (AMD EPYC, Intel Xeon).", "r²SCAN optical spectrum in VASP, 4 runs (100 to 103 atoms): 263 to 502 s each on 16 vCPUs (AMD EPYC, Intel Xeon)."]}